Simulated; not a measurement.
{"formula": "Mg6NiFeO8", "space_group": "Pmmm", "property": "dielectric response", "method": {"name": "r²SCAN+U (U = 2.4 eV on Ni and 2.5 eV on Fe) finite displacements for the vibrations and the Born charges, by forces and Berry phases, and HSE06 perturbation theory for the electronic permittivity, at 0 K, in its magnetic order and averaged over that order's domains", "program": "dft", "known_error": "In our tests of this method on magnetic insulators in which HSE06 gave a value, most of them with a U, the electronic permittivity was typically 5% from the measured one (12 crystals, whose mean errors reached 10%), and the static one typically 7% (15, many measured at room temperature, whose mean errors reached 21%)."}, "notes": ["Perturbation theory here doesn't take r²SCAN with spin, so the electronic permittivity is HSE06's, on the same structure.", "The indices and the reflectance, at normal incidence, hold well below the gap and above the vibrations, and the polarisability is by Clausius and Mossotti's relation. A single permittivity is a mean over directions, and the single index and the reflectance follow from the mean electronic permittivity. The principal indices are listed lowest first, and the birefringence is their spread.", "Tensors have x along a and y in the plane of a and b, and a Born tensor is that of the atom at its site's listed position, with a row for each direction of the field. An element's sites are numbered in the structure's order.", "The listed frequencies are harmonic, at Γ and transverse, with each degenerate set given once. Stability away from Γ wasn't calculated.", "The remaining notes are on the crystal's structure and ground state.", "In our tests on oxides, the gap in r²SCAN with a U missed measured ones by 0.5 eV on average, and was about as often too wide as too narrow.", "r²SCAN+U can choose the wrong magnetic order, or give one to a crystal that really has none.", "With a U, an order of the d orbitals can distort a crystal far more than it really does."], "caution": "Some of these results are doubtful; see the notes after them.", "structure": {"cell": {"a": 4.19, "b": 4.235, "c": 8.469}, "sites": [["Mg", "1a", 0, 0, 0], ["Mg", "1c", 0, 0, 0.5], ["Mg", "2r", 0, 0.5, 0.2456], ["Mg", "2s", 0.5, 0, 0.2488], ["Ni", "1f", 0.5, 0.5, 0], ["Fe", "1h", 0.5, 0.5, 0.5], ["O", "1b", 0.5, 0, 0], ["O", "1d", 0.5, 0, 0.5], ["O", "1e", 0, 0.5, 0], ["O", "1g", 0, 0.5, 0.5], ["O", "2q", 0, 0, 0.2504], ["O", "2t", 0.5, 0.5, 0.2443]], "relaxed_in": "r²SCAN+U (U = 2.4 eV on Ni and 2.5 eV on Fe)", "starting_structure": "a calculated one from the Alexandria database"}, "values": {"static_permittivity": 10.5, "electronic_permittivity": 3.51, "ionic_permittivity": 7.03, "refractive_index": 1.87, "principal_refractive_indices": [1.87, 1.87, 1.877], "birefringence": 0.008, "reflectance_below_the_gap": 0.092, "electronic_polarisability_Å3_per_formula_unit": 16.3, "static_permittivity_tensor": [[10.4, 0, 0], [0, 10.6, 0], [0, 0, 10.6]], "electronic_permittivity_tensor": [[3.5, 0, 0], [0, 3.5, 0], [0, 0, 3.52]], "born_charges_e": [{"site": "Mg1", "mean": 2.01, "tensor": [[2.02, 0, 0], [0, 2.03, 0], [0, 0, 1.98]]}, {"site": "Mg2", "mean": 2.0, "tensor": [[2.01, 0, 0], [0, 2.02, 0], [0, 0, 1.98]]}, {"site": "Mg3", "mean": 2.01, "tensor": [[2.02, 0, 0], [0, 1.98, 0], [0, 0, 2.02]]}, {"site": "Mg4", "mean": 2.02, "tensor": [[1.97, 0, 0], [0, 2.04, 0], [0, 0, 2.04]]}, {"site": "Ni", "mean": 1.97, "tensor": [[1.97, 0, 0], [0, 1.99, 0], [0, 0, 1.95]]}, {"site": "Fe", "mean": 2.21, "tensor": [[2.52, 0, 0], [0, 2.06, 0], [0, 0, 2.05]]}, {"site": "O1", "mean": -2.02, "tensor": [[-1.77, 0, 0], [0, -2.53, 0], [0, 0, -1.75]]}, {"site": "O2", "mean": -2.06, "tensor": [[-1.92, 0, 0], [0, -2.5, 0], [0, 0, -1.77]]}, {"site": "O3", "mean": -2.01, "tensor": [[-2.52, 0, 0], [0, -1.77, 0], [0, 0, -1.73]]}, {"site": "O4", "mean": -2.15, "tensor": [[-2.7, 0, 0], [0, -1.87, 0], [0, 0, -1.9]]}, {"site": "O5", "mean": -1.96, "tensor": [[-1.96, 0, 0], [0, -1.97, 0], [0, 0, -1.97]]}, {"site": "O6", "mean": -2.03, "tensor": [[-1.83, 0, 0], [0, -1.77, 0], [0, 0, -2.5]]}], "infrared_active_frequencies_cm-1": [161, 164, 221, 223, 223, 245, 277, 277, 279, 310, 319, 320, 374, 379, 390, 391, 397, 404, 406, 415, 426, 426, 439, 446, 453, 456, 460, 492, 493, 523, 529, 542, 566], "permittivity_that_each_adds": [0.07, 0.0, 0.04, 0.0, 0.0, 0.01, 0.0, 0.0, 0.0, 0.05, 0.0, 0.17, 1.65, 1.57, 0.11, 0.92, 0.59, 0.32, 0.01, 1.03, 0.18, 0.02, 0.03, 0.12, 0.0, 0.0, 0.01, 0.01, 0.02, 0.04, 0.04, 0.01, 0.0], "other_optical_frequencies_cm-1": [197, 199, 320, 331, 365, 366, 394, 428, 454, 481, 499, 614], "highest_polar_longitudinal_frequency_cm-1": 693}, "ground_state": {"method": "r²SCAN+U", "program": "dft", "energy_above_hull_meV_per_atom": 18, "magnetic_order": "antiferromagnetic"}, "notes_on_the_results": {"notes": ["Those differ slightly, which adds to the error of any difference between the runs, and can by itself fail a check.", "Of the 7.03 that the ions add to the mean permittivity, 1.65 comes from the vibration at 374 cm⁻¹ (kinetic energy 51% O and 42% Mg), 1.57 from that at 379 cm⁻¹ (51% O and 43% Mg) and 1.03 from that at 415 cm⁻¹ (67% Mg and 33% O). The lowest vibration that adds 0.1 or more is at 320 cm⁻¹ (75% Mg and 24% O), and adds 0.17. The polar vibrations' mean frequency, weighted by what each adds and taken over inverse squares, is 386 cm⁻¹. That leaves out those under 221 cm⁻¹, which together add only 0.07.", "The lowest optical vibration's kinetic energy is 50% Fe, 27% Ni, 13% O and 11% Mg, and the highest one's 74% O and 26% Mg.", "The structure's symmetry forbids piezoelectricity.", "A comparison in PBEsol, with a U of 3.5 eV on Fe and 6.2 eV on Ni, on the crystal relaxed again, gave no result. One of its runs stopped before its end. That relaxation, and any run in PBEsol with phonons or Berry phases, count in this record's times, but not in its values.", "The remaining notes are on the crystal's structure and ground state.", "The crystal's structure is within 0.1 Å of space group P4/mmm.", "The crystal's relaxation began in space group P4/mmm with 16 atoms in the primitive cell, and didn't keep that symmetry.", "The lowest calculated mixture of competing phases rests on the fitted energy of Ni, with which that metal's compounds are usually off by 0.1 eV for each of its atoms, and seldom by over 0.3. Alloys and other metal-rich compounds of Ni are left out in r²SCAN+U, and one of them might lower the mixture."]}, "run_times": {"this_property": ["r²SCAN+U finite-difference Γ-point phonons with their ground state (32 atoms, 72 k-points, spin-polarised): 2.1 h on 16 vCPUs (Intel Xeon).", "r²SCAN+U single point with Berry-phase polarisation (32 atoms, 100 k-points, spin-polarised): 3.5 min on 16 vCPUs (Intel Xeon).", "r²SCAN+U single point with Berry-phase polarisation, 32 runs (32 atoms, 100 k-points, spin-polarised): 78 s to 8.5 min each on 16 vCPUs, summing to 2.3 h.", "HSE06 single point (32 atoms, 18 k-points, spin-polarised): 31 min on 16 vCPUs (AMD EPYC).", "HSE06 DFPT permittivity and Born charges with their ground state (32 atoms, 18 k-points, further k-points of its own for the field's response, spin-polarised): 17 min on 32 vCPUs (Intel Xeon).", "PBEsol+U single point, 4 runs (32 atoms, spin-polarised): from 28 s to 91 s (both of those: 32 k-points) on 4 vCPUs (Intel Xeon), summing to 3.2 min.", "PBEsol+U search for the lowest filling of the orbitals, 2 runs (32 atoms, 8 k-points, spin-polarised, light settings): 2.7 to 20 min each on 4 vCPUs (Intel Xeon).", "PBEsol+U relaxation, 3 runs (32 atoms, spin-polarised): from 18 s (36 k-points, 2 steps) to 69 s (150 k-points, 2 steps) on 16 vCPUs (Intel Xeon), summing to 2.5 min.", "PBEsol+U single point with band energies, 3 runs (32 atoms, 150 k-points, spin-polarised): from 18 s (bands at 58 k-points) to 24 s (bands at 93 k-points) on 16 vCPUs (AMD EPYC), summing to 62 s.", "PBEsol+U DFPT Γ-point phonons, permittivity and Born charges with their ground state, unfinished (32 atoms, 64 k-points, spin-polarised): 75 min on 16 vCPUs (Intel Xeon).", "Together these used 111 vCPU-hours."]}}